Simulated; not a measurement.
{"series": "Core levels after adsorption of CCTBA on the bare (100) faces of group IV", "what_changes": "the crystal", "about": "These values are gathered from the members' own records, and the series may have further members that aren't given here. A pair of members is compared in the methods that have both. The methods disagree on it if two put it in opposite orders, each by more than any stated margin, and it's otherwise too close to tell if one is within that margin. Signs are counted likewise. A percentage is null where the mean size is within the margin. Agreement between methods doesn't show that they're right.", "quantities": [{"quantity": "Co 2p3/2 binding energy from the clean face's vacuum level, in eV", "methods_and_checks": ["Plane-wave PAW DFT in VASP 6.6.1, as the difference of total energies with and without a core hole, corrected on a surface for the hole's periodic images. Each functional takes the same structure, which r²SCAN+rVV10 in our DFT code relaxed, mostly from a learned potential's proposal. Each element's binding energies are tied to one measured line, so the functionals' agreement on their size shows little, and it's their changes between members that test them. The runs have a frozen core, and on our test molecules r²SCAN's 2p shifts of Al, Si, P and S were on average 6 to 7% larger than all-electron PySCF's, by up to 0.6 eV, and some metals' were off by as large a share or more. A small shift whose initial- and final-state parts nearly cancel can be off by a larger one. A member with unlike atoms of an element gives the sort that its note names. Unless the quantity names an element, that atom can be of another element from one member to the next, as the one that binds comes first. Outside metals each face has its own zero, its vacuum level, so a change of binding energy between faces includes that of their potentials, and spectra wouldn't show it as it stands. Members can differ in their site and coverage, and their own records have the known errors."], "members": [{"member": "bare Si(100), with buckled dimers (p(2×2))", "note": "2p3/2 of Co in CCTBA, bonded to 4 C and Co, and to Si of the surface; its own record has a doubt; its sort is unchecked against measurements", "r²SCAN": 785.55, "HSE06": 785.51, "PBEsol": 785.39}, {"member": "bare Ge(100), with buckled dimers (p(2×2))", "note": "2p3/2 of Co in CCTBA, bonded to 5 C and Co, and to Ge of the surface; its own record has a doubt; its sort is unchecked against measurements", "r²SCAN": 785.06, "HSE06": 784.97, "PBEsol": 784.94}], "agreement": {"margin": 0.1, "all methods": {"on_each_member's_sign": {"agree": 2, "disagree": 0}, "on_each_pair's_order": {"agree": 1, "disagree": 0}}, "HSE06 against r²SCAN": {"on_each_member's_sign": {"agree": 2, "disagree": 0}, "on_each_pair's_order": {"agree": 1, "disagree": 0}, "mean_difference": -0.065, "mean_absolute_difference_as_percent_of_the_mean_size": 0.0, "mean_absolute_difference_in_changes_between_members_as_percent_of_their_mean_size": 10.2}, "PBEsol against r²SCAN": {"on_each_member's_sign": {"agree": 2, "disagree": 0}, "on_each_pair's_order": {"agree": 1, "disagree": 0}, "mean_difference": -0.14, "mean_absolute_difference_as_percent_of_the_mean_size": 0.0, "mean_absolute_difference_in_changes_between_members_as_percent_of_their_mean_size": 8.2}}}, {"quantity": "shift from free CCTBA's Co bonded to 5 C and Co, in eV", "methods_and_checks": ["Plane-wave PAW DFT in VASP 6.6.1, as the difference of total energies with and without a core hole, corrected on a surface for the hole's periodic images. Each functional takes the same structure, which r²SCAN+rVV10 in our DFT code relaxed, mostly from a learned potential's proposal. Each element's binding energies are tied to one measured line, so the functionals' agreement on their size shows little, and it's their changes between members that test them. The runs have a frozen core, and on our test molecules r²SCAN's 2p shifts of Al, Si, P and S were on average 6 to 7% larger than all-electron PySCF's, by up to 0.6 eV, and some metals' were off by as large a share or more. A small shift whose initial- and final-state parts nearly cancel can be off by a larger one. A member with unlike atoms of an element gives the sort that its note names. Unless the quantity names an element, that atom can be of another element from one member to the next, as the one that binds comes first. Outside metals each face has its own zero, its vacuum level, so a change of binding energy between faces includes that of their potentials, and spectra wouldn't show it as it stands. Members can differ in their site and coverage, and their own records have the known errors."], "members": [{"member": "bare Si(100), with buckled dimers (p(2×2))", "note": "2p3/2 of Co in CCTBA, bonded to 4 C and Co, and to Si of the surface; counted from free CCTBA's Co bonded to 5 C and Co; its own record has a doubt; its sort is unchecked against measurements", "r²SCAN": -1.29, "HSE06": -1.12, "PBEsol": -1.44}, {"member": "bare Ge(100), with buckled dimers (p(2×2))", "note": "2p3/2 of Co in CCTBA, bonded to 5 C and Co, and to Ge of the surface; counted from free CCTBA's Co bonded to 5 C and Co; its own record has a doubt; its sort is unchecked against measurements", "r²SCAN": -1.79, "HSE06": -1.66, "PBEsol": -1.9}], "agreement": {"margin": 0.1, "all methods": {"on_each_member's_sign": {"agree": 2, "disagree": 0}, "on_each_pair's_order": {"agree": 1, "disagree": 0}}, "HSE06 against r²SCAN": {"on_each_member's_sign": {"agree": 2, "disagree": 0}, "on_each_pair's_order": {"agree": 1, "disagree": 0}, "mean_difference": 0.15, "mean_absolute_difference_as_percent_of_the_mean_size": 9.7, "mean_absolute_difference_in_changes_between_members_as_percent_of_their_mean_size": 8.0}, "PBEsol against r²SCAN": {"on_each_member's_sign": {"agree": 2, "disagree": 0}, "on_each_pair's_order": {"agree": 1, "disagree": 0}, "mean_difference": -0.13, "mean_absolute_difference_as_percent_of_the_mean_size": 8.4, "mean_absolute_difference_in_changes_between_members_as_percent_of_their_mean_size": 8.0}}}, {"quantity": "C 1s binding energy from the clean face's vacuum level, in eV", "methods_and_checks": ["Plane-wave PAW DFT in VASP 6.6.1, as the difference of total energies with and without a core hole, corrected on a surface for the hole's periodic images. Each functional takes the same structure, which r²SCAN+rVV10 in our DFT code relaxed, mostly from a learned potential's proposal. Each element's binding energies are tied to one measured line, so the functionals' agreement on their size shows little, and it's their changes between members that test them. The runs have a frozen core, and on our test molecules r²SCAN's 2p shifts of Al, Si, P and S were on average 6 to 7% larger than all-electron PySCF's, by up to 0.6 eV, and some metals' were off by as large a share or more. A small shift whose initial- and final-state parts nearly cancel can be off by a larger one. A member with unlike atoms of an element gives the sort that its note names. Unless the quantity names an element, that atom can be of another element from one member to the next, as the one that binds comes first. Outside metals each face has its own zero, its vacuum level, so a change of binding energy between faces includes that of their potentials, and spectra wouldn't show it as it stands. Members can differ in their site and coverage, and their own records have the known errors."], "members": [{"member": "bare Si(100), with buckled dimers (p(2×2))", "note": "1s of C in CCTBA, bonded to O and Co, and to Si of the surface; its own record has a doubt; its sort is unchecked against measurements. Its energy was slow to settle, probably as electrons drifted into a level that the hole pulls down, so every functional's value may include some or all of that transfer.", "r²SCAN": 290.8, "HSE06": 290.99, "PBEsol": 290.84}, {"member": "bare Ge(100), with buckled dimers (p(2×2))", "note": "1s of C in CCTBA, bonded to 2 C and Co, and to Ge of the surface; its own record has a doubt; its sort is unchecked against measurements", "r²SCAN": 288.65, "HSE06": 288.7, "PBEsol": 288.81}]}, {"quantity": "shift from free CCTBA's C bonded to O and Co, in eV", "methods_and_checks": ["Plane-wave PAW DFT in VASP 6.6.1, as the difference of total energies with and without a core hole, corrected on a surface for the hole's periodic images. Each functional takes the same structure, which r²SCAN+rVV10 in our DFT code relaxed, mostly from a learned potential's proposal. Each element's binding energies are tied to one measured line, so the functionals' agreement on their size shows little, and it's their changes between members that test them. The runs have a frozen core, and on our test molecules r²SCAN's 2p shifts of Al, Si, P and S were on average 6 to 7% larger than all-electron PySCF's, by up to 0.6 eV, and some metals' were off by as large a share or more. A small shift whose initial- and final-state parts nearly cancel can be off by a larger one. A member with unlike atoms of an element gives the sort that its note names. Unless the quantity names an element, that atom can be of another element from one member to the next, as the one that binds comes first. Outside metals each face has its own zero, its vacuum level, so a change of binding energy between faces includes that of their potentials, and spectra wouldn't show it as it stands. Members can differ in their site and coverage, and their own records have the known errors."], "members": [{"member": "bare Si(100), with buckled dimers (p(2×2))", "note": "1s of C in CCTBA, bonded to O and Co, and to Si of the surface; counted from free CCTBA's C bonded to O and Co (the mean of 6 such atoms, at 293.23 eV in r²SCAN, which lie from 293.15 to 293.38); its own record has a doubt; its sort is unchecked against measurements. Its energy was slow to settle, probably as electrons drifted into a level that the hole pulls down, so every functional's value may include some or all of that transfer.", "r²SCAN": -2.43, "HSE06": -2.6, "PBEsol": -2.4}, {"member": "bare Ge(100), with buckled dimers (p(2×2))", "note": "1s of C in CCTBA, bonded to O and Co; counted from free CCTBA's C bonded to O and Co (the mean of 6 such atoms, at 293.23 eV in r²SCAN, which lie from 293.15 to 293.38); its own record has a doubt; its sort is unchecked against measurements. Its energy was slow to settle, probably as electrons drifted into a level that the hole pulls down, so every functional's value may include some or all of that transfer.", "r²SCAN": -1.25, "HSE06": -1.12, "PBEsol": -1.32}], "agreement": {"margin": 0.1, "all methods": {"on_each_member's_sign": {"agree": 2, "disagree": 0}, "on_each_pair's_order": {"agree": 1, "disagree": 0}}, "HSE06 against r²SCAN": {"on_each_member's_sign": {"agree": 2, "disagree": 0}, "on_each_pair's_order": {"agree": 1, "disagree": 0}, "mean_difference": -0.02, "mean_absolute_difference_as_percent_of_the_mean_size": 8.2, "mean_absolute_difference_in_changes_between_members_as_percent_of_their_mean_size": 25.4}, "PBEsol against r²SCAN": {"on_each_member's_sign": {"agree": 2, "disagree": 0}, "on_each_pair's_order": {"agree": 1, "disagree": 0}, "mean_difference": -0.02, "mean_absolute_difference_as_percent_of_the_mean_size": 2.7, "mean_absolute_difference_in_changes_between_members_as_percent_of_their_mean_size": 8.5}}}, {"quantity": "O 1s binding energy from the clean face's vacuum level, in eV", "methods_and_checks": ["Plane-wave PAW DFT in VASP 6.6.1, as the difference of total energies with and without a core hole, corrected on a surface for the hole's periodic images. Each functional takes the same structure, which r²SCAN+rVV10 in our DFT code relaxed, mostly from a learned potential's proposal. Each element's binding energies are tied to one measured line, so the functionals' agreement on their size shows little, and it's their changes between members that test them. The runs have a frozen core, and on our test molecules r²SCAN's 2p shifts of Al, Si, P and S were on average 6 to 7% larger than all-electron PySCF's, by up to 0.6 eV, and some metals' were off by as large a share or more. A small shift whose initial- and final-state parts nearly cancel can be off by a larger one. A member with unlike atoms of an element gives the sort that its note names. Unless the quantity names an element, that atom can be of another element from one member to the next, as the one that binds comes first. Outside metals each face has its own zero, its vacuum level, so a change of binding energy between faces includes that of their potentials, and spectra wouldn't show it as it stands. Members can differ in their site and coverage, and their own records have the known errors."], "members": [{"member": "bare Si(100), with buckled dimers (p(2×2))", "note": "1s of O in CCTBA, bonded to C; the mean of 2 at 536.31 and 4 at 538.20 in r²SCAN; its own record has a doubt; its sort is unchecked against measurements. At least one line's energy was slow to settle, probably as electrons drifted into a level that the hole pulls down, so every functional's value may include some or all of that transfer.", "r²SCAN": 537.57, "HSE06": 537.61, "PBEsol": 537.52}, {"member": "bare Ge(100), with buckled dimers (p(2×2))", "note": "1s of O in CCTBA, bonded to C; the mean of 1 at 537.06 and 5 at 538.26 in r²SCAN; its own record has a doubt; its sort is unchecked against measurements. At least one line's energy was slow to settle, probably as electrons drifted into a level that the hole pulls down, so every functional's value may include some or all of that transfer.", "r²SCAN": 538.06, "HSE06": 538.15, "PBEsol": 538.0}], "agreement": {"margin": 0.1, "all methods": {"on_each_member's_sign": {"agree": 2, "disagree": 0}, "on_each_pair's_order": {"agree": 1, "disagree": 0}}, "HSE06 against r²SCAN": {"on_each_member's_sign": {"agree": 2, "disagree": 0}, "on_each_pair's_order": {"agree": 1, "disagree": 0}, "mean_difference": 0.065, "mean_absolute_difference_as_percent_of_the_mean_size": 0.0, "mean_absolute_difference_in_changes_between_members_as_percent_of_their_mean_size": 10.2}, "PBEsol against r²SCAN": {"on_each_member's_sign": {"agree": 2, "disagree": 0}, "on_each_pair's_order": {"agree": 1, "disagree": 0}, "mean_difference": -0.055, "mean_absolute_difference_as_percent_of_the_mean_size": 0.0, "mean_absolute_difference_in_changes_between_members_as_percent_of_their_mean_size": 2.0}}}, {"quantity": "shift from free CCTBA's O bonded to C, in eV", "methods_and_checks": ["Plane-wave PAW DFT in VASP 6.6.1, as the difference of total energies with and without a core hole, corrected on a surface for the hole's periodic images. Each functional takes the same structure, which r²SCAN+rVV10 in our DFT code relaxed, mostly from a learned potential's proposal. Each element's binding energies are tied to one measured line, so the functionals' agreement on their size shows little, and it's their changes between members that test them. The runs have a frozen core, and on our test molecules r²SCAN's 2p shifts of Al, Si, P and S were on average 6 to 7% larger than all-electron PySCF's, by up to 0.6 eV, and some metals' were off by as large a share or more. A small shift whose initial- and final-state parts nearly cancel can be off by a larger one. A member with unlike atoms of an element gives the sort that its note names. Unless the quantity names an element, that atom can be of another element from one member to the next, as the one that binds comes first. Outside metals each face has its own zero, its vacuum level, so a change of binding energy between faces includes that of their potentials, and spectra wouldn't show it as it stands. Members can differ in their site and coverage, and their own records have the known errors."], "members": [{"member": "bare Si(100), with buckled dimers (p(2×2))", "note": "1s of O in CCTBA, bonded to C; the mean of 2 at -3.21 and 4 at -1.32 in r²SCAN; counted from free CCTBA's O bonded to C; its own record has a doubt; its sort is unchecked against measurements. At least one line's energy was slow to settle, probably as electrons drifted into a level that the hole pulls down, so every functional's value may include some or all of that transfer.", "r²SCAN": -1.95, "HSE06": -1.9, "PBEsol": -2.03}, {"member": "bare Ge(100), with buckled dimers (p(2×2))", "note": "1s of O in CCTBA, bonded to C; the mean of 1 at -2.46 and 5 at -1.26 in r²SCAN; counted from free CCTBA's O bonded to C; its own record has a doubt; its sort is unchecked against measurements. At least one line's energy was slow to settle, probably as electrons drifted into a level that the hole pulls down, so every functional's value may include some or all of that transfer.", "r²SCAN": -1.46, "HSE06": -1.36, "PBEsol": -1.54}], "agreement": {"margin": 0.1, "all methods": {"on_each_member's_sign": {"agree": 2, "disagree": 0}, "on_each_pair's_order": {"agree": 1, "disagree": 0}}, "HSE06 against r²SCAN": {"on_each_member's_sign": {"agree": 2, "disagree": 0}, "on_each_pair's_order": {"agree": 1, "disagree": 0}, "mean_difference": 0.075, "mean_absolute_difference_as_percent_of_the_mean_size": 4.4, "mean_absolute_difference_in_changes_between_members_as_percent_of_their_mean_size": 10.2}, "PBEsol against r²SCAN": {"on_each_member's_sign": {"agree": 2, "disagree": 0}, "on_each_pair's_order": {"agree": 1, "disagree": 0}, "mean_difference": -0.08, "mean_absolute_difference_as_percent_of_the_mean_size": 4.7, "mean_absolute_difference_in_changes_between_members_as_percent_of_their_mean_size": 0.0}}}, {"quantity": "shift from free CCTBA's C bonded to H, C and 2 Co, in eV", "methods_and_checks": ["Plane-wave PAW DFT in VASP 6.6.1, as the difference of total energies with and without a core hole, corrected on a surface for the hole's periodic images. Each functional takes the same structure, which r²SCAN+rVV10 in our DFT code relaxed, mostly from a learned potential's proposal. Each element's binding energies are tied to one measured line, so the functionals' agreement on their size shows little, and it's their changes between members that test them. The runs have a frozen core, and on our test molecules r²SCAN's 2p shifts of Al, Si, P and S were on average 6 to 7% larger than all-electron PySCF's, by up to 0.6 eV, and some metals' were off by as large a share or more. A small shift whose initial- and final-state parts nearly cancel can be off by a larger one. A member with unlike atoms of an element gives the sort that its note names. Unless the quantity names an element, that atom can be of another element from one member to the next, as the one that binds comes first. Outside metals each face has its own zero, its vacuum level, so a change of binding energy between faces includes that of their potentials, and spectra wouldn't show it as it stands. Members can differ in their site and coverage, and their own records have the known errors."], "members": [{"member": "bare Si(100), with buckled dimers (p(2×2))", "note": "1s of C in CCTBA, bonded to H, C and Co, and to Si of the surface; counted from free CCTBA's C bonded to H, C and 2 Co; its own record has a doubt; its sort is unchecked against measurements", "r²SCAN": -1.97, "HSE06": -1.81, "PBEsol": -2.03}, {"member": "bare Ge(100), with buckled dimers (p(2×2))", "note": "1s of C in CCTBA, bonded to H, C and 2 Co; counted from free CCTBA's C bonded to H, C and 2 Co; its own record has a doubt; its sort is unchecked against measurements. Its energy was slow to settle, probably as electrons drifted into a level that the hole pulls down, so every functional's value may include some or all of that transfer.", "r²SCAN": -1.5, "HSE06": -1.43, "PBEsol": -1.55}], "agreement": {"margin": 0.1, "all methods": {"on_each_member's_sign": {"agree": 2, "disagree": 0}, "on_each_pair's_order": {"agree": 1, "disagree": 0}}, "HSE06 against r²SCAN": {"on_each_member's_sign": {"agree": 2, "disagree": 0}, "on_each_pair's_order": {"agree": 1, "disagree": 0}, "mean_difference": 0.115, "mean_absolute_difference_as_percent_of_the_mean_size": 6.6, "mean_absolute_difference_in_changes_between_members_as_percent_of_their_mean_size": 19.1}, "PBEsol against r²SCAN": {"on_each_member's_sign": {"agree": 2, "disagree": 0}, "on_each_pair's_order": {"agree": 1, "disagree": 0}, "mean_difference": -0.055, "mean_absolute_difference_as_percent_of_the_mean_size": 3.2, "mean_absolute_difference_in_changes_between_members_as_percent_of_their_mean_size": 2.1}}}, {"quantity": "shift from free CCTBA's C bonded to 2 C and 2 Co, in eV", "methods_and_checks": ["Plane-wave PAW DFT in VASP 6.6.1, as the difference of total energies with and without a core hole, corrected on a surface for the hole's periodic images. Each functional takes the same structure, which r²SCAN+rVV10 in our DFT code relaxed, mostly from a learned potential's proposal. Each element's binding energies are tied to one measured line, so the functionals' agreement on their size shows little, and it's their changes between members that test them. The runs have a frozen core, and on our test molecules r²SCAN's 2p shifts of Al, Si, P and S were on average 6 to 7% larger than all-electron PySCF's, by up to 0.6 eV, and some metals' were off by as large a share or more. A small shift whose initial- and final-state parts nearly cancel can be off by a larger one. A member with unlike atoms of an element gives the sort that its note names. Unless the quantity names an element, that atom can be of another element from one member to the next, as the one that binds comes first. Outside metals each face has its own zero, its vacuum level, so a change of binding energy between faces includes that of their potentials, and spectra wouldn't show it as it stands. Members can differ in their site and coverage, and their own records have the known errors."], "members": [{"member": "bare Si(100), with buckled dimers (p(2×2))", "note": "1s of C in CCTBA, bonded to 2 C and 2 Co; counted from free CCTBA's C bonded to 2 C and 2 Co; its own record has a doubt; its sort is unchecked against measurements. Its energy was slow to settle, probably as electrons drifted into a level that the hole pulls down, so every functional's value may include some or all of that transfer.", "r²SCAN": -1.41, "HSE06": -1.17, "PBEsol": -1.49}, {"member": "bare Ge(100), with buckled dimers (p(2×2))", "note": "1s of C in CCTBA, bonded to 2 C and Co, and to Ge of the surface; counted from free CCTBA's C bonded to 2 C and 2 Co; its own record has a doubt; its sort is unchecked against measurements", "r²SCAN": -1.67, "HSE06": -1.58, "PBEsol": -1.75}], "agreement": {"margin": 0.1, "all methods": {"on_each_member's_sign": {"agree": 2, "disagree": 0}, "on_each_pair's_order": {"agree": 1, "disagree": 0}}, "HSE06 against r²SCAN": {"on_each_member's_sign": {"agree": 2, "disagree": 0}, "on_each_pair's_order": {"agree": 1, "disagree": 0}, "mean_difference": 0.165, "mean_absolute_difference_as_percent_of_the_mean_size": 10.7, "mean_absolute_difference_in_changes_between_members_as_percent_of_their_mean_size": 57.7}, "PBEsol against r²SCAN": {"on_each_member's_sign": {"agree": 2, "disagree": 0}, "on_each_pair's_order": {"agree": 1, "disagree": 0}, "mean_difference": -0.08, "mean_absolute_difference_as_percent_of_the_mean_size": 5.2, "mean_absolute_difference_in_changes_between_members_as_percent_of_their_mean_size": 0.0}}}, {"quantity": "shift from free CCTBA's C bonded to 3 H and C, in eV", "methods_and_checks": ["Plane-wave PAW DFT in VASP 6.6.1, as the difference of total energies with and without a core hole, corrected on a surface for the hole's periodic images. Each functional takes the same structure, which r²SCAN+rVV10 in our DFT code relaxed, mostly from a learned potential's proposal. Each element's binding energies are tied to one measured line, so the functionals' agreement on their size shows little, and it's their changes between members that test them. The runs have a frozen core, and on our test molecules r²SCAN's 2p shifts of Al, Si, P and S were on average 6 to 7% larger than all-electron PySCF's, by up to 0.6 eV, and some metals' were off by as large a share or more. A small shift whose initial- and final-state parts nearly cancel can be off by a larger one. A member with unlike atoms of an element gives the sort that its note names. Unless the quantity names an element, that atom can be of another element from one member to the next, as the one that binds comes first. Outside metals each face has its own zero, its vacuum level, so a change of binding energy between faces includes that of their potentials, and spectra wouldn't show it as it stands. Members can differ in their site and coverage, and their own records have the known errors."], "members": [{"member": "bare Si(100), with buckled dimers (p(2×2))", "note": "1s of C in CCTBA, bonded to 3 H and C; counted from free CCTBA's C bonded to 3 H and C; its own record has a doubt; its sort is unchecked against measurements", "r²SCAN": -1.2, "HSE06": -1.11, "PBEsol": -1.25}, {"member": "bare Ge(100), with buckled dimers (p(2×2))", "note": "1s of C in CCTBA, bonded to 3 H and C; counted from free CCTBA's C bonded to 3 H and C; its own record has a doubt; its sort is unchecked against measurements", "r²SCAN": -1.64, "HSE06": -1.58, "PBEsol": -1.7}], "agreement": {"margin": 0.1, "all methods": {"on_each_member's_sign": {"agree": 2, "disagree": 0}, "on_each_pair's_order": {"agree": 1, "disagree": 0}}, "HSE06 against r²SCAN": {"on_each_member's_sign": {"agree": 2, "disagree": 0}, "on_each_pair's_order": {"agree": 1, "disagree": 0}, "mean_difference": 0.075, "mean_absolute_difference_as_percent_of_the_mean_size": 5.3, "mean_absolute_difference_in_changes_between_members_as_percent_of_their_mean_size": 6.8}, "PBEsol against r²SCAN": {"on_each_member's_sign": {"agree": 2, "disagree": 0}, "on_each_pair's_order": {"agree": 1, "disagree": 0}, "mean_difference": -0.055, "mean_absolute_difference_as_percent_of_the_mean_size": 3.9, "mean_absolute_difference_in_changes_between_members_as_percent_of_their_mean_size": 2.3}}}, {"quantity": "shift from the substrate's own line, of a surface atom that the species has changed, in eV", "methods_and_checks": ["Plane-wave PAW DFT in VASP 6.6.1, as the difference of total energies with and without a core hole, corrected on a surface for the hole's periodic images. Each functional takes the same structure, which r²SCAN+rVV10 in our DFT code relaxed, mostly from a learned potential's proposal. Each element's binding energies are tied to one measured line, so the functionals' agreement on their size shows little, and it's their changes between members that test them. The runs have a frozen core, and on our test molecules r²SCAN's 2p shifts of Al, Si, P and S were on average 6 to 7% larger than all-electron PySCF's, by up to 0.6 eV, and some metals' were off by as large a share or more. A small shift whose initial- and final-state parts nearly cancel can be off by a larger one. A member with unlike atoms of an element gives the sort that its note names. Unless the quantity names an element, that atom can be of another element from one member to the next, as the one that binds comes first. Outside metals each face has its own zero, its vacuum level, so a change of binding energy between faces includes that of their potentials, and spectra wouldn't show it as it stands. Members can differ in their site and coverage, and their own records have the known errors."], "members": [{"member": "bare Si(100), with buckled dimers (p(2×2))", "note": "2p3/2 of surface Si bonded to 3 Si, and to C of the species; the mean of 1 at -0.04 and 2 at 0.22 in r²SCAN; its own record has a doubt; its sort is unchecked against measurements", "r²SCAN": 0.13, "HSE06": 0.13, "PBEsol": 0.12}, {"member": "bare Ge(100), with buckled dimers (p(2×2))", "note": "3d5/2 of surface Ge bonded to 3 Ge, and to C of the species; its own record has a doubt; its sort is unchecked against measurements", "r²SCAN": -0.14, "HSE06": -0.12, "PBEsol": -0.13}], "agreement": {"margin": 0.1, "all methods": {"on_each_member's_sign": {"agree": 2, "disagree": 0}, "on_each_pair's_order": {"agree": 1, "disagree": 0}}, "HSE06 against r²SCAN": {"on_each_member's_sign": {"agree": 2, "disagree": 0}, "on_each_pair's_order": {"agree": 1, "disagree": 0}, "mean_difference": 0.01, "mean_absolute_difference_as_percent_of_the_mean_size": 7.4, "mean_absolute_difference_in_changes_between_members_as_percent_of_their_mean_size": 7.4}, "PBEsol against r²SCAN": {"on_each_member's_sign": {"agree": 2, "disagree": 0}, "on_each_pair's_order": {"agree": 1, "disagree": 0}, "mean_difference": 0.0, "mean_absolute_difference_as_percent_of_the_mean_size": 7.4, "mean_absolute_difference_in_changes_between_members_as_percent_of_their_mean_size": 7.4}}}]}